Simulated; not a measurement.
{"formula": "Li15Si4", "space_group": "I-43d", "property": "optical response and colour of a metal", "method": {"name": "r²SCAN", "program": "dft", "known_error": "In our tests on 21 metals, its reflectance near 633 nm missed the measured one by 4 percentage points in the median, but by 19 to 28 in copper, TiN and AuAl₂, and in an earlier test by 38 in VN."}, "notes": ["The spectrum is that of independent particles, without local fields or spin–orbit coupling. The free electrons' damping isn't calculated, but taken as 0.1 eV. The transitions between bands are smeared by 0.1 eV, and their lifetimes, which would smooth peaks and dips, are left out.", "A reflectance is a flat surface's at normal incidence, and the colour is that of its mirror reflection in daylight. They and ε are means over polarisations. The film is free-standing and has that mean ε, and the sunlight is AM1.5G. The sphere is far smaller than the wavelength, and a value for a range is a mean over photon energy. The dip is the lowest clear local minimum from 390 to 750 nm, and its place is only rough.", "The lowest plasmon is taken as the first energy at which ε₁ rises through zero with an ε₂ under 2, or under 5 if that zero is sharp. The strongest peak of energy loss can lie far higher. Over 8 eV ε₁ often grazes zero, so the plasmon can be many eV wide, and another zero could have counted. Its energy hasn't been tested against measurement."], "structure": {"cell": {"a": 10.622}, "sites": [["Li", "12a", 0.375, 0, 0.25], ["Li", "48e", 0.0367, 0.3761, 0.1529], ["Si", "16c", 0.2082, 0.2082, 0.2082]], "relaxed_in": "r²SCAN", "starting_structure": "a measured one from the Crystallography Open Database"}, "values": {"unscreened_plasma_energy_of_free_electrons_eV": 1.7, "lowest_plasmon_eV": 12.5, "interband_onset_eV": null, "reflectance_percent": {"450 nm": 39, "550 nm": 43, "633 nm": 40, "650 nm": 40}, "permittivity_at_633_nm": {"ε1": 5.0, "ε2": 12}, "dip_in_reflectance": {"wavelength_nm": 420, "reflectance_percent": 35}, "interband_ε2": {"0.5 eV": 19, "0.75 eV": 11, "1 eV": 9.7, "1.25 eV": 12, "1.5 eV": 17, "2 eV": 12, "3 eV": 9.6, "5 eV": 5.8}, "colour_CIELAB": {"L*": 71, "a*": -4, "b*": 4, "C*": 6}, "sunlight_absorbed_by_an_opaque_piece_percent": 58, "daylight_through_a_10_nm_film_percent": 34, "absorption_of_a_small_sphere_in_water_um2_per_um3": {"400 to 700 nm": 17, "700 to 1350 nm": 5.6}, "mean_interband_ε2_from_800_to_2500_nm": 13}, "ground_state": {"method": "r²SCAN", "program": "dft", "energy_above_hull_meV_per_atom": 1, "magnetic_order": "none"}, "notes_on_the_results": {"notes": ["The mean ε₁ first rises through zero at 0.51 eV, but with an ε₂ of 21 that is too damped to count as a plasmon. The lowest zero that is sharp, or has little loss, is the plasmon at 12.50 eV.", "Up to 8 eV, the mean ε₂ of the transitions between bands has local peaks of 17 at 1.5 eV, 12 at 3.2 eV and 12 at 4.0 eV. It is already over 1 at 0.3 eV, the lowest energy that is looked at, so no onset is given. A clear window, in which it stays under 1 just above the plasmon, is looked for only where the plasmon lies under 5 eV.", "Between 0.5 and 5 eV, a small sphere of it in water absorbs with its most prominent peak at 3.50 eV, where its cross-section for each volume is 37 μm² per μm³ and ε is 0.34 + 8.4i. By 5 eV that cross-section has risen further, to 91. The sphere's plasmon needs ε₁ near −3.5 and a small ε₂."]}, "run_times": {"this_property": ["r²SCAN single point with independent-particle optics (38 atoms, 5×5×5 k-mesh, 179 empty bands): 3.7 min on 16 vCPUs (AMD EPYC)."]}}